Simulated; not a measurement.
{"formula": "AgBiMo2O8", "space_group": "I-4", "property": "band gap", "method": {"name": "HSE06, without phonons or spin–orbit coupling, but for the values that name the coupling", "program": "dft", "known_error": "In our tests on 25 oxides of early transition metals to which it gave 2 to 4 eV, HSE06 missed the measured gap, mostly an edge of absorption, by 0.4 eV on average, and was usually too wide."}, "notes": ["HSE06's band edges were sought on its k-mesh, at points where the ground state's bands lie at or near their edges, and where its own levels pointed to a narrower gap. So a place that symmetry doesn't fix is usually taken from those bands, and is only rough.", "The change that spin–orbit coupling makes to the gap is from HSE06 made self-consistent with it.", "Coordinates of k are in the reciprocal axes of the conventional cell."], "values": {"band_gap_eV": 3.44, "gap_type": "indirect", "valence_top_at": "zone-boundary point k = (0, 0, 1)", "conduction_bottom_at": "near k = (0.47, 0.01, 0)", "least_direct_gap_eV": 3.54, "least_direct_gap_at": "near k = (0.05, 0.47, 0)", "band_gap_with_spin_orbit_eV": 2.95, "least_direct_gap_with_spin_orbit_eV": 3.05}, "structure": {"cell": {"a": 5.286, "c": 11.486}, "sites": [["Ag", "2a", 0, 0, 0], ["Bi", "2c", 0, 0.5, 0.25], ["Mo", "2b", 0, 0, 0.5], ["Mo", "2d", 0, 0.5, 0.75], ["O", "8g", 0.1443, 0.238, 0.4126], ["O", "8g", 0.1559, 0.7398, 0.8319]], "relaxed_in": "r²SCAN", "starting_structure": "a calculated one from the Open Quantum Materials Database"}, "ground_state": {"method": "r²SCAN", "program": "dft", "energy_above_hull_meV_per_atom": 0, "band_gap_eV": 2.37, "band_gap_with_spin_orbit_eV": 1.93, "magnetic_order": "none"}, "run_times": {"this_property": ["HSE06 single point with band energies, 2 runs (12 atoms): 18 s (32 k-points, bands at 4 k-points) and 25 s (75 k-points, bands at 8 k-points) on 16 vCPUs (AMD EPYC).", "HSE06+SOC single point with band energies (12 atoms, 32 k-points, bands at 4 k-points): 1.8 min on 16 vCPUs (AMD EPYC).", "Together these used 40 vCPU-minutes."]}}